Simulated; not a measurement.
{"formula": "La2AgPtO6", "space_group": "C2/m", "property": "dielectric response", "method": {"name": "r²SCAN finite displacements for the vibrations and the Born charges, by forces and Berry phases, and HSE06 perturbation theory for the electronic permittivity, at 0 K, in its magnetic order and averaged over that order's domains", "program": "dft", "known_error": "In our tests of this method on magnetic insulators in which HSE06 gave a value, most of them with a U, the electronic permittivity was typically 5% from the measured one (12 crystals, whose mean errors reached 10%), and the static one typically 7% (15, many measured at room temperature, whose mean errors reached 21%), but no tested crystal had a moment on a 4d or 5d metal."}, "notes": ["Perturbation theory here doesn't take r²SCAN with spin, so the electronic permittivity is HSE06's, on the same structure.", "The indices and the reflectance, at normal incidence, hold well below the gap and above the vibrations, and the polarisability is by Clausius and Mossotti's relation. A single permittivity is a mean over directions, and the single index and the reflectance follow from the mean electronic permittivity. The principal indices are listed lowest first, and the birefringence is their spread.", "Tensors have x along a and y in the plane of a and b, and a Born tensor is that of the atom at its site's listed position, with a row for each direction of the field. An element's sites are numbered in the structure's order.", "The listed frequencies are harmonic, at Γ and transverse, with each degenerate set given once. Stability away from Γ wasn't calculated.", "The values leave out spin–orbit coupling.", "The remaining notes are on the crystal's structure and ground state.", "r²SCAN can choose the wrong magnetic order, or give one to a crystal that really has none."], "caution": "Some of these results are doubtful; see the notes after them.", "structure": {"cell": {"a": 10.309, "b": 5.497, "c": 5.643, "beta": 119.99}, "sites": [["Ag", "2a", 0, 0, 0], ["La", "4i", 0.2448, 0, 0.7295], ["Pt", "2d", 0, 0.5, 0.5], ["O", "4i", 0.2874, 0, 0.1777], ["O", "8j", 0.0764, 0.255, 0.3354]], "relaxed_in": "r²SCAN", "starting_structure": "a calculated one from the Alexandria database"}, "values": {"static_permittivity": 21.7, "electronic_permittivity": 6.92, "ionic_permittivity": 14.8, "refractive_index": 2.63, "principal_refractive_indices": [2.291, 2.69, 2.876], "birefringence": 0.584, "reflectance_below_the_gap": 0.202, "electronic_polarisability_Å3_per_formula_unit": 21.9, "static_permittivity_tensor": [[14.7, 0, -1.8], [0, 32.4, 0], [-1.8, 0, 18.0]], "electronic_permittivity_tensor": [[5.73, 0, -1.11], [0, 7.23, 0], [-1.11, 0, 7.79]], "born_charges_e": [{"site": "Ag", "mean": 2.39, "tensor": [[1.48, 0, -0.48], [0, 2.43, 0], [-0.67, 0, 3.24]]}, {"site": "La", "mean": 4.28, "tensor": [[3.99, 0, 0.11], [0, 4.22, 0], [-0.3, 0, 4.64]]}, {"site": "Pt", "mean": 1.52, "tensor": [[4.19, 0, 1.86], [0, 0.53, 0], [-2.17, 0, -0.17]]}, {"site": "O1", "mean": -2.25, "tensor": [[-2.0, 0, -1.23], [0, -1.69, 0], [-0.08, 0, -3.05]]}, {"site": "O2", "mean": -1.99, "tensor": [[-2.41, 0.43, 0.21], [0.93, -2.0, 0.09], [0.9, -0.25, -1.57]]}], "infrared_active_frequencies_cm-1": [81, 107, 142, 151, 164, 202, 237, 277, 347, 392, 411, 425, 491, 562, 593], "permittivity_that_each_adds": [6.49, 0.07, 0.93, 1.89, 0.91, 0.98, 0.0, 0.51, 0.82, 0.18, 0.42, 0.46, 0.56, 0.28, 0.28], "other_optical_frequencies_cm-1": [100, 119, 169, 183, 213, 290, 336, 345, 396, 561, 571, 598], "highest_polar_longitudinal_frequency_cm-1": 642}, "ground_state": {"method": "r²SCAN", "program": "dft", "energy_above_hull_meV_per_atom": 54, "magnetic_order": "antiferromagnetic"}, "notes_on_the_results": {"notes": ["Of the 14.8 that the ions add to the mean permittivity, 6.49 comes from the vibration at 81 cm⁻¹ (kinetic energy 51% La, 21% Pt and 20% O) and 1.89 from that at 151 cm⁻¹ (46% Pt and 45% La). The polar vibrations' mean frequency, weighted by what each adds and taken over inverse squares, is 111 cm⁻¹.", "The lowest optical vibration's kinetic energy is 51% La, 21% Pt and 20% O, and the highest one's 100% O.", "Where the gap without exact exchange is narrow or closed, as it is here, HSE06's electronic permittivity can be far off.", "The structure's symmetry forbids piezoelectricity.", "A comparison in PBEsol, with a U of 5 eV on Ag, on the crystal relaxed again, gave no result. In PBEsol+U the crystal has no gap, so it screens a steady field completely. That relaxation, and any run in PBEsol with phonons or Berry phases, count in this record's times, but not in its values.", "The remaining notes are on the crystal's structure and ground state.", "Without a U, the gap in r²SCAN of a compound with moments on an open d shell can be several times too narrow."]}, "run_times": {"this_property": ["r²SCAN finite-difference Γ-point phonons with their ground state (20 atoms, 144 k-points, spin-polarised): 47 min on 16 vCPUs (Intel Xeon).", "r²SCAN single point with Berry-phase polarisation, 31 runs (20 atoms, 210 k-points, spin-polarised): 52 s to 3.9 min each on 16 vCPUs, summing to 50 min.", "HSE06 single point (20 atoms, 32 k-points, spin-polarised): 77 s on 16 vCPUs (Intel Xeon).", "HSE06 DFPT permittivity and Born charges with their ground state (20 atoms, 32 k-points, further k-points of its own for the field's response, spin-polarised): 16 min on 32 vCPUs (Intel Xeon).", "PBEsol+U single point, 2 runs (20 atoms, 36 k-points, spin-polarised): 17 to 30 s each on 4 vCPUs (Intel Xeon).", "PBEsol+U single point, 2 runs: 12 s (10 atoms, 648 k-points) and 36 s (20 atoms, 320 k-points) on 16 vCPUs.", "PBEsol+U search for the lowest filling of the orbitals (20 atoms, 8 k-points, spin-polarised, light settings): 17 s on 4 vCPUs (Intel Xeon).", "PBEsol+U relaxation, 3 runs (20 atoms): from 37 s (140 k-points, 5 steps) to 3.5 min (64 k-points, spin-polarised, 13 steps) on 16 vCPUs (Intel Xeon), summing to 5.0 min.", "PBEsol+U single point with band energies (10 atoms, 648 k-points, bands at 826 k-points): 27 s on 16 vCPUs (Intel Xeon).", "Together these used 36 vCPU-hours."]}}